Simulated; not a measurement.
{"material": "amorphous SiO₂/largely crystalline HfO₂ with an oxide layer of 75% Gd and 25% Ca", "family": "dipole layers between amorphous silica and largely crystalline hafnia", "design": {"dopant": "Gd", "codopant": "Ca", "share": 25}, "added_cations_1e14_per_cm2": {"Ca": 1.81, "Gd": 5.44}, "method": "Learned potentials made this structure. NEP89 quenched the two films, and PET-MAD relaxed them, and then, with every mass set to 25 u, melted the middle of the stack at 5000 K, held it at 3200 K for 4.5 ps, cooled it to 1400 K in 9 ps and then to 100 K, and relaxed it. r²SCAN in VASP at 420 eV (PAW, Γ point, dipole correction) then relaxed it for up to 12 steps, towards 0.12 eV/Å. Atoms tagged 0 stayed where the potentials put them, and those tagged 2 moved as one body. A threshold shift is the vacuum step of a blank, which is the same stack with a layer of HfO₂, less this stack's. The learned potential is poor for open 4f shells, so it melted Y in place of Gd, and only the DFT relaxation tells the two apart. There Gd is trivalent, with its 4f electrons held in the core, so their levels are left out of the gap. Our DFT code has no PAW file of Eu, Gd or Yb with 4f in the core, so VASP calculated these cells. The undoped ones are our DFT code's.", "check_against_measurements": "This method missed its check: for six elements, differences between mean shifts were 0.32 V off, where 0.25 was allowed and predicting no change gives 0.44. That supports a large change's direction, and not its size. The other quantities are unchecked. No measured shift was compared for Ca. Measured with Gd alone, in other stacks: about −0.35 V from a cap of unknown dose, though +0.11 V without the gate's silicon overlayer (Caraveo-Frescas et al., Applied Physics Letters, 2012).", "limits": "There is no silicon channel, gate metal or fixed charge, and the layer was put at the interface by hand. The potentials have no explicit long-range electrostatics. PET-MAD's energies favour large dipoles more than r²SCAN's do, so it probably exaggerates differences between layers. The slab's free faces can set its gap. The melt's height is fixed by an assumed volume for each oxide, which the added thickness mostly repeats.", "note": "This is one small glass. Its step scatters from glass to glass by 0.6 to 1.2 V, depending on the layer, so only the mean of many is a prediction. A state's shares are of its weight inside VASP's PAW spheres, and another division would give other shares.", "zero_of_the_shifts": "The blank only adds HfO₂ to HfO₂, which should shift nothing, yet its vacuum step lies 0.26 ± 0.05 V from that of the stack with no layer, for an unknown cause. So the zero of these shifts is unsure by about that much, and those from the blank were mostly more negative than the measured ones.", "threshold_shift_of_all_cells_V": {"mean": -0.67, "standard_error": 0.079, "cells": 127, "mean_from_the_stack_with_no_layer": -0.409}, "r2SCAN": {"vacuum_step_hafnia_less_silica_eV": -2.554, "slab_gap_eV": 3.619, "highest_filled_state_shares": {"Si": 0.0, "O": 0.9, "Hf": 0.01, "Gd": 0.09, "Ca": 0.0}, "lowest_empty_state_shares": {"Si": 0.0, "O": 0.15, "Hf": 0.85, "Gd": 0.0, "Ca": 0.0}, "threshold_shift_V": 0.622, "largest_force_left_eV_per_angstrom": 0.407, "dopants": {"Ca": {"effective_coordination_number": 5.79, "oxygen_bond_angstrom": 2.449, "share_of_its_oxygens_on_Si": 0.73, "share_of_its_oxygens_on_Hf": 0.18}, "Gd": {"effective_coordination_number": 4.65, "oxygen_bond_angstrom": 2.248, "share_of_its_oxygens_on_Si": 0.54, "share_of_its_oxygens_on_Hf": 0.42}}, "Si_O_Si_bridges": 41, "oxygens_on_one_Si": 14, "O_O_bonds": 0}, "structure_from_the_learned_potentials": {"cell_angstrom": [10.5, 10.5, 29.0], "elements": "Si O O O O Si Si O O O Si O Si O O Si Si O Si Si O O O O O O O Si O O Si O O O O O O O Si O Si Si O O Si O Si O O O O Si O O O O Si O O O Si O O Si O O Si O O Si Si Si O Hf Hf O O O O O O O O Hf O Hf O O O O O Hf O Hf O Hf O O O O O Hf Hf O O Hf Hf O O O O O Hf Hf O O O O Hf Hf O O O O Hf Hf O O O O Hf Hf O O Hf Hf O Hf Hf O O O Hf O O O O Gd O O O Ca O Gd O Gd O O Gd Gd O Gd Ca", "tags": "0000010110110111001010101011001011000011011001010110110111100001101001002212221211111122212121211221211122121112221111221221121112222221122122111111111111111111111", "positions_angstrom": [[2.89, 8.423, 5.789], [7.888, 6.806, 6.137], [8.286, 2.009, 7.116], [9.665, 8.575, 5.641], [4.387, 8.602, 5.214], [7.729, 3.926, 14.302], [6.776, 9.222, 8.67], [4.327, 3.688, 9.704], [0.231, 4.404, 13.171], [8.072, 8.752, 7.807], [9.712, 4.174, 11.935], [9.734, 7.76, 10.116], [1.938, 3.24, 6.856], [6.978, 0.156, 9.333], [7.357, 5.406, 14.971], [9.053, 6.336, 9.855], [1.843, 8.073, 8.33], [3.144, 2.26, 6.376], [6.441, 7.229, 11.071], [1.388, 6.0, 6.331], [6.184, 2.234, 10.577], [4.971, 0.527, 5.624], [10.217, 2.96, 10.923], [1.742, 9.541, 5.432], [7.53, 6.186, 10.452], [8.966, 5.626, 8.325], [7.111, 8.146, 12.287], [7.132, 6.545, 16.087], [0.643, 9.047, 7.789], [0.4, 2.81, 6.552], [10.066, 1.504, 10.233], [2.182, 4.626, 6.093], [1.352, 1.951, 13.22], [8.705, 0.672, 20.063], [7.006, 9.18, 5.379], [5.868, 2.868, 6.068], [1.496, 6.551, 7.862], [10.315, 5.756, 6.033], [1.84, 1.253, 11.892], [6.2, 8.251, 9.811], [8.16, 8.385, 6.212], [7.093, 0.883, 10.744], [8.225, 4.074, 12.672], [10.125, 0.452, 6.161], [8.85, 5.644, 6.702], [2.264, 4.871, 10.642], [0.329, 9.528, 6.251], [2.181, 8.245, 9.854], [4.987, 1.571, 8.128], [8.85, 3.148, 15.129], [7.015, 9.769, 14.488], [9.874, 1.693, 7.133], [2.558, 2.198, 10.781], [4.827, 9.201, 13.14], [2.157, 7.042, 5.354], [5.227, 6.411, 11.683], [3.705, 10.368, 13.515], [6.581, 0.206, 12.066], [0.624, 0.505, 11.001], [5.635, 9.435, 7.544], [4.702, 1.822, 6.535], [6.578, 3.609, 8.43], [3.113, 8.473, 7.406], [6.466, 9.424, 13.037], [8.665, 1.068, 10.859], [1.97, 3.516, 8.441], [2.693, 3.578, 9.885], [10.328, 1.296, 8.618], [8.047, 4.34, 6.238], [5.483, 2.711, 9.178], [7.188, 3.207, 6.96], [5.518, 9.542, 5.93], [3.549, 2.051, 21.959], [0.048, 0.58, 23.352], [1.85, 5.951, 17.196], [7.045, 2.05, 21.963], [5.294, 4.538, 23.728], [5.3, 6.979, 23.779], [5.362, 5.914, 19.803], [5.301, 9.787, 23.725], [1.844, 5.738, 19.344], [8.439, 7.473, 16.211], [8.816, 8.638, 20.028], [3.632, 9.828, 19.648], [1.462, 1.408, 16.22], [0.013, 4.81, 19.582], [0.046, 4.578, 21.771], [0.043, 7.302, 21.966], [0.054, 9.829, 21.767], [3.198, 9.748, 14.922], [1.801, 9.784, 23.722], [5.278, 7.297, 18.276], [3.546, 4.579, 21.773], [3.613, 4.669, 19.597], [0.047, 2.053, 21.965], [7.067, 4.795, 19.623], [5.084, 1.418, 16.528], [3.547, 7.299, 21.969], [8.795, 4.538, 23.727], [8.753, 5.955, 19.682], [7.051, 7.298, 21.96], [1.718, 2.37, 17.97], [8.992, 7.466, 18.139], [1.797, 8.987, 20.099], [1.801, 1.726, 23.775], [3.55, 0.58, 23.35], [5.463, 2.131, 18.346], [8.793, 6.982, 23.786], [4.028, 8.911, 17.828], [3.689, 3.214, 18.116], [2.088, 7.509, 16.099], [3.553, 9.824, 21.768], [7.047, 5.832, 23.356], [8.795, 3.168, 22.254], [5.334, 3.4, 20.118], [5.298, 8.565, 20.098], [10.361, 3.435, 18.094], [1.895, 7.471, 12.89], [7.046, 0.582, 23.354], [8.796, 8.418, 22.251], [5.301, 0.613, 19.656], [1.794, 4.534, 23.727], [8.801, 9.791, 23.719], [6.96, 6.014, 17.699], [8.833, 2.078, 18.627], [1.796, 8.415, 22.251], [5.722, 7.42, 16.015], [6.976, 8.653, 18.124], [1.822, 4.14, 16.317], [5.295, 1.731, 23.781], [5.296, 3.17, 22.254], [5.3, 8.416, 22.252], [1.791, 6.976, 23.781], [7.048, 9.828, 21.77], [0.042, 5.83, 23.357], [7.073, 9.975, 19.663], [1.795, 3.326, 20.043], [1.798, 3.168, 22.251], [3.544, 5.83, 23.359], [0.147, 1.053, 18.561], [8.795, 1.731, 23.781], [7.048, 4.576, 21.772], [10.466, 9.912, 19.671], [8.785, 3.42, 20.152], [7.282, 0.764, 17.954], [2.604, 10.338, 12.274], [2.696, 0.626, 18.491], [2.103, 5.414, 12.611], [9.871, 5.389, 10.91], [10.439, 8.883, 17.934], [10.415, 6.077, 17.818], [5.537, 4.295, 12.081], [6.272, 3.27, 14.119], [4.323, 2.94, 14.984], [7.112, 3.324, 18.197], [6.141, 9.941, 16.363], [3.776, 4.7, 13.767], [3.821, 5.928, 17.826], [0.475, 2.952, 14.915], [2.006, 9.685, 16.718], [4.207, 1.37, 13.603], [0.874, 8.597, 11.369], [3.733, 7.461, 14.415]]}, "structure_after_r2SCAN": {"cell_angstrom": [10.5, 10.5, 29.0], "elements": "Si O O O O Si Si O O O Si O Si O O Si Si O Si Si O O O O O O O Si O O Si O O O O O O O Si O Si Si O O Si O Si O O O O Si O O O O Si O O O Si O O Si O O Si O O Si Si Si O Hf Hf O O O O O O O O Hf O Hf O O O O O Hf O Hf O Hf O O O O O Hf Hf O O Hf Hf O O O O O Hf Hf O O O O Hf Hf O O O O Hf Hf O O O O Hf Hf O O Hf Hf O Hf Hf O O O Hf O O O O Gd O O O Ca O Gd O Gd O O Gd Gd O Gd Ca", "tags": "0000010110110111001010101011001011000011011001010110110111100001101001002212221211111122212121211221211122121112221111221221121112222221122122111111111111111111111", "positions_angstrom": [[2.89, 8.423, 5.789], [7.888, 6.806, 6.137], [8.286, 2.009, 7.116], [9.665, 8.575, 5.641], [4.387, 8.602, 5.214], [7.64, 3.478, 14.111], [6.776, 9.222, 8.67], [4.314, 3.718, 9.677], [-0.05, 4.212, 13.272], [8.072, 8.752, 7.807], [9.611, 4.007, 11.899], [9.723, 7.669, 10.097], [1.938, 3.24, 6.856], [6.961, 0.118, 9.398], [7.55, 5.02, 14.701], [9.037, 6.253, 9.856], [1.843, 8.073, 8.33], [3.144, 2.26, 6.376], [6.502, 7.201, 11.006], [1.388, 6.0, 6.331], [6.11, 2.221, 10.571], [4.971, 0.527, 5.624], [10.381, 2.958, 10.88], [1.742, 9.541, 5.432], [7.488, 6.085, 10.387], [8.966, 5.626, 8.325], [7.316, 8.157, 12.072], [7.322, 6.173, 15.772], [0.643, 9.047, 7.789], [0.4, 2.81, 6.552], [10.137, 1.512, 10.207], [2.182, 4.626, 6.093], [1.563, 2.041, 13.124], [8.901, 0.224, 19.653], [7.006, 9.18, 5.379], [5.868, 2.868, 6.068], [1.496, 6.551, 7.862], [10.315, 5.756, 6.033], [1.93, 1.181, 11.832], [6.178, 8.181, 9.747], [8.16, 8.385, 6.212], [7.129, 0.958, 10.731], [8.109, 3.654, 12.486], [10.125, 0.452, 6.161], [8.85, 5.644, 6.702], [2.244, 4.682, 10.812], [0.329, 9.528, 6.251], [2.179, 8.226, 9.857], [4.987, 1.571, 8.128], [8.657, 2.549, 14.944], [7.148, 9.511, 14.359], [9.874, 1.693, 7.133], [2.645, 2.022, 10.636], [5.014, 9.168, 12.7], [2.157, 7.042, 5.354], [5.337, 6.464, 11.808], [3.885, 10.217, 13.291], [6.862, 0.315, 12.147], [0.614, 0.483, 11.043], [5.635, 9.435, 7.544], [4.702, 1.822, 6.535], [6.578, 3.609, 8.43], [3.113, 8.473, 7.406], [6.656, 9.391, 12.857], [8.675, 1.26, 10.738], [1.97, 3.516, 8.441], [2.691, 3.502, 9.886], [10.328, 1.296, 8.618], [8.047, 4.34, 6.238], [5.463, 2.724, 9.158], [7.188, 3.207, 6.96], [5.518, 9.542, 5.93], [3.753, 1.607, 21.566], [0.252, 0.136, 22.959], [2.08, 5.618, 16.832], [7.248, 1.606, 21.571], [5.498, 4.094, 23.336], [5.503, 6.535, 23.387], [5.573, 5.476, 19.449], [5.504, 9.343, 23.332], [2.044, 5.285, 19.005], [8.658, 7.059, 15.885], [9.019, 8.202, 19.666], [3.825, 9.371, 19.302], [1.744, 1.103, 15.906], [0.218, 4.361, 19.171], [0.249, 4.134, 21.379], [0.247, 6.858, 21.574], [0.258, 9.386, 21.375], [3.693, 9.474, 14.738], [2.005, 9.341, 23.33], [5.486, 6.867, 17.939], [3.75, 4.135, 21.38], [3.822, 4.273, 19.227], [0.25, 1.609, 21.573], [7.281, 4.381, 19.262], [5.133, 1.121, 16.246], [3.751, 6.856, 21.576], [8.998, 4.094, 23.334], [8.971, 5.506, 19.315], [7.255, 6.854, 21.568], [1.929, 1.896, 17.719], [9.2, 7.031, 17.791], [1.988, 8.517, 19.736], [2.005, 1.282, 23.382], [3.753, 0.136, 22.957], [5.67, 1.74, 18.011], [8.997, 6.538, 23.394], [4.204, 8.478, 17.497], [3.84, 2.828, 17.774], [2.306, 7.15, 15.738], [3.757, 9.38, 21.376], [7.251, 5.388, 22.963], [8.999, 2.724, 21.861], [5.519, 2.973, 19.75], [5.488, 8.116, 19.739], [10.558, 2.985, 17.623], [1.94, 7.296, 12.796], [7.25, 0.138, 22.962], [9.0, 7.974, 21.859], [5.466, 0.156, 19.257], [1.998, 4.09, 23.335], [9.005, 9.347, 23.327], [7.169, 5.626, 17.388], [9.009, 1.642, 18.239], [2.0, 7.972, 21.858], [5.899, 7.01, 15.713], [7.152, 8.246, 17.78], [2.032, 3.899, 15.839], [5.498, 1.287, 23.389], [5.5, 2.726, 21.861], [5.504, 7.972, 21.86], [1.994, 6.533, 23.388], [7.251, 9.384, 21.378], [0.246, 5.386, 22.964], [7.259, 9.557, 19.285], [1.94, 2.88, 19.677], [2.001, 2.724, 21.859], [3.748, 5.386, 22.966], [0.319, 0.613, 18.188], [8.999, 1.287, 23.388], [7.252, 4.132, 21.38], [10.658, 9.469, 19.294], [9.03, 2.972, 19.756], [7.401, 0.392, 17.628], [2.577, 10.208, 12.266], [2.836, 0.175, 18.224], [1.888, 5.204, 12.786], [9.767, 5.319, 10.997], [10.623, 8.444, 17.585], [10.64, 5.654, 17.473], [5.456, 4.234, 12.014], [6.098, 3.076, 14.012], [4.076, 2.749, 14.85], [7.319, 2.93, 17.861], [5.998, 9.569, 16.088], [3.832, 4.666, 13.615], [4.019, 5.527, 17.507], [0.343, 2.646, 14.877], [2.219, 9.286, 16.339], [4.281, 1.24, 13.335], [0.84, 8.504, 11.384], [4.171, 7.117, 13.78]]}, "run_times": ["melt and quench of 2 cells with the learned potential PET-MAD, 64 runs (163 atoms): 2,271 to 5,568 s each on 4 vCPUs (AMD EPYC, Intel Xeon).", "r²SCAN relaxation in VASP, 127 runs (163 atoms): 936 to 10,244 s each on 16 vCPUs (AMD EPYC, Intel Xeon).", "HSE06 single point in VASP, 4 runs (163 atoms): 1,462 to 2,427 s each on 16 vCPUs (AMD EPYC, Intel Xeon)."]}